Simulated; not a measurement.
{"formula": "Rb2SiS3", "space_group": "C2/m", "property": "Seebeck coefficient against doping and temperature", "of": {"carriers": "holes"}, "method": {"name": "Boltzmann equation at a constant relaxation time, on HSE06's bands with spin–orbit coupling, as our own script fitted them to its levels and r²SCAN's", "program": "The DFT code and BoltzTraP2 26.3.1", "known_error": "In our only tests with gaps over 1 eV in r²SCAN, on three oxides and TiCoSb, whose gaps reach 2.2 eV, it fell short of all 14 measured coefficients, typically by a third."}, "notes": ["BoltzTraP2 interpolated the bands from 122 k-points that symmetry leaves distinct, and misses further points near the edges by about 2 meV.", "Each mass is that of one parabolic band with as many holes and the same conductivity or Seebeck coefficient.", "The values without an axis are for grains of all orientations side by side. In so low a symmetry the axes are the conductivity's principal ones, which are found anew at each doping and temperature.", "While one sign of carrier conducts, the coefficient depends on how the relaxation time changes with energy, and not on its length. The second set of values has scattering in proportion to the density of states, which in doped crystals missed measurements by more, nearly always falling short, and sometimes had the wrong sign.", "Doping only moves the Fermi level in the static crystal's bands, which is crude at 10²¹ per cm³. Phonon drag and polarons are left out, and whether the crystal can be so doped or so heated isn't calculated.", "The remaining notes are on the crystal's structure and ground state.", "The gap in r²SCAN+rVV10 is typically 20 to 30% too narrow, by our tests."], "caution": "Some of these results are doubtful; see the notes after them.", "structure": {"cell": {"a": 13.145, "b": 6.821, "c": 9.48, "beta": 124.97}, "sites": [["Rb", "4i", 0.0809, 0, 0.3615], ["Rb", "4i", 0.303, 0, 0.1868], ["Si", "4i", 0.3844, 0, 0.8207], ["S", "4g", 0, 0.2627, 0], ["S", "4i", 0.2106, 0, 0.7773], ["S", "4i", 0.389, 0, 0.6059]], "relaxed_in": "r²SCAN+rVV10", "starting_structure": "a measured one from the Crystallography Open Database"}, "values": {"net_doping_per_cm3": [1e+18, 1e+19, 1e+20, 1e+21], "seebeck_coefficient_microvolt_per_K": {"300 K": [652, 454, 266, 112], "600 K": [755, 556, 359, 169], "900 K": [800, 601, 403, 208]}, "seebeck_coefficient_with_scattering_by_density_of_states_microvolt_per_K": {"300 K": [551, 353, 163, 10], "600 K": [677, 479, 282, 103], "900 K": [743, 545, 348, 160]}, "seebeck_coefficient_by_axis_microvolt_per_K": {"best conducting": {"300 K": [645, 448, 260, 112], "600 K": [758, 560, 363, 175], "900 K": [803, 605, 407, 212]}, "second": {"300 K": [628, 431, 241, 138], "600 K": [771, 573, 376, 180], "900 K": [800, 602, 403, 203]}, "third": {"300 K": [700, 502, 313, 82], "600 K": [730, 532, 333, 139], "900 K": [791, 592, 395, 206]}}, "conductivity_over_relaxation_time_1e18_per_ohm_m_s": {"300 K": [0.0076, 0.076, 0.7, 4.5], "600 K": [0.0035, 0.035, 0.34, 2.8], "900 K": [0.0024, 0.024, 0.24, 2.1]}, "conductivity_over_relaxation_time_by_axis_1e18_per_ohm_m_s": {"best conducting": {"300 K": [0.011, 0.1, 0.96, 5.9], "600 K": [0.0048, 0.048, 0.47, 3.9], "900 K": [0.0033, 0.033, 0.33, 2.9]}, "second": {"300 K": [0.0074, 0.073, 0.67, 4.2], "600 K": [0.0031, 0.031, 0.3, 2.7], "900 K": [0.0022, 0.022, 0.22, 2.0]}, "third": {"300 K": [0.0049, 0.049, 0.48, 3.5], "600 K": [0.0027, 0.027, 0.26, 1.9], "900 K": [0.0016, 0.016, 0.16, 1.4]}}, "fermi_level_below_the_valence_band_top_eV": {"300 K": [-0.13, -0.07, -0.01, 0.07], "600 K": [-0.35, -0.23, -0.11, 0.02], "900 K": [-0.58, -0.4, -0.22, -0.03]}, "conductivity_mass_in_electron_masses": {"300 K": [3.7, 3.7, 4.0, 6.2], "600 K": [8.0, 8.0, 8.2, 10], "900 K": [12, 12, 12, 13]}, "seebeck_mass_in_electron_masses": {"300 K": [3.4, 3.4, 3.6, 4.2], "600 K": [3.8, 3.8, 3.8, 3.6], "900 K": [3.6, 3.6, 3.6, 3.4]}, "highest_power_factor_over_relaxation_time_1e10_W_per_m_K2_s": {"300 K": 6.7, "600 K": 8.2, "900 K": 9.1}, "doping_at_that_power_factor_per_cm3": {"300 K": 5e+20, "600 K": 8e+20, "900 K": 1e+21}, "seebeck_coefficient_at_that_power_factor_microvolt_per_K": {"300 K": 160, "600 K": 190, "900 K": 208}, "gap_of_these_bands_eV": 3.91}, "ground_state": {"method": "r²SCAN+rVV10", "program": "dft", "energy_above_hull_meV_per_atom": 0, "magnetic_order": "none"}, "notes_on_the_results": {"notes": ["The bands are r²SCAN's, corrected by a fit to HSE06's own levels at 43 k-points. Near the edges the fit misses a point that is left out of it by about 2 meV, on average.", "The bands have a gap of 3.91 eV, against a gap of 3.25 eV in r²SCAN with spin–orbit coupling.", "Within 0.3 eV of their top, the valence bands have maxima at Γ (one valley), at the zone-boundary point k = (1, 0, 0) (one valley, 0.07 eV lower), at the zone-boundary point k = (1, 0, 0) (one valley, 0.09 eV lower) and at the zone-boundary point k = (0, 0, 0.5) (one valley, 0.27 eV lower). Here k is in the reciprocal axes of the conventional cell. Valleys with a barrier of under 15 meV between them count as one.", "The highest power factor is sought among the dopings of 10¹⁷ to 10²¹ per cm³ that give the coefficient the carriers' own sign, and leave the Fermi level within 0.5 eV of the gap. At 900 K it is still rising at one of those limits."]}, "run_times": {"this_property": ["r²SCAN single point, 2 runs (12 atoms): 17 s (36 k-points) and 31 s (120 k-points) on 4 vCPUs (Intel Xeon).", "r²SCAN single point with band energies, 2 runs (12 atoms, 36 k-points): 11 s (bands at 11 k-points) and 15 s (bands at 69 k-points) on 16 vCPUs (Intel Xeon).", "r²SCAN+SOC single point with band energies, 6 runs (12 atoms, 36 k-points): from 6 s (bands at 9 k-points) to 48 s (bands at 103 k-points) on 16 vCPUs (AMD EPYC), summing to 96 s.", "Gaussian-process model of a hybrid's correction to the bands, 3 runs: 1 to 2 s each on 4 vCPUs (AMD EPYC), summing to 4 s.", "HSE06+SOC single point with band energies, 2 runs (12 atoms, 16 k-points, light settings): 92 s (bands at 16 k-points) and 93 s (bands at 20 k-points) on 16 vCPUs (AMD EPYC).", "BoltzTraP2, band interpolation and Boltzmann transport (12 atoms, 11 bands, 122 irreducible k-points): 6 s on 4 vCPUs (AMD EPYC).", "BoltzTraP2, band interpolation and search for valleys (12 atoms, 11 bands, 122 irreducible k-points): 3 s on 4 vCPUs (AMD EPYC).", "Together these used 86 vCPU-minutes."]}}